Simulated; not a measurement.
{"formula": "Ba3P4", "space_group": "Fdd2", "property": "pair of antisites", "of": {"defect": "Ba and P on each other's sites", "charge": 0}, "method": {"name": "r²SCAN+rVV10 supercell, relaxed in a fixed cell", "program": "dft", "known_error": "It wasn't checked against measurement; in our tests larger cells changed it by up to 0.52 eV, and may change it by more where the two atoms aren't neighbours or leave their sites."}, "notes": ["Only the neutral defect was calculated, though in a crystal with a gap a charged one may cost less.", "An element's sites are numbered in the order in which the structure lists them."], "caution": "The crystal's structure or ground state is in some doubt; see the notes after the results.", "values": {"energy_to_exchange_two_nearby_atoms_eV": null}, "structure": {"cell": {"a": 14.838, "b": 18.179, "c": 6.19}, "sites": [["Ba", "8a", 0, 0, 0], ["Ba", "16b", 0.0055, 0.1692, 0.4922], ["P", "16b", 0.0778, 0.4968, 0.0068], ["P", "16b", 0.097, 0.1729, 0.98]], "relaxed_in": "r²SCAN+rVV10", "starting_structure": "a measured one from the Crystallography Open Database"}, "ground_state": {"method": "r²SCAN+rVV10", "program": "dft", "energy_above_hull_meV_per_atom": 0, "magnetic_order": "none"}, "notes_on_the_results": {"notes": ["Its energy isn't settled. A pair that lies 0.22 eV above the cheapest fails a check. Of the 44 atoms over 5.0 Å away, it moves 3 by more than the 0.5 Å that is allowed. The largest such move is P's 0.98 Å, so the supercell may be too small for it, or the crystal unstable. In a supercell of 70 atoms that repeats every 11.7 Å, the calculation gave 3.96 eV for the exchange of Ba1–P2 (3.15 Å). A lone swap's energy in this crystal may be very different, so nothing here counts as a value. A learned potential (PET-OMat) gave DFT its first guess. Ba1–P2 (3.46 Å), Ba2–P1 (3.31 Å), Ba2–P2 (3.45 Å), Ba2–P2 (3.24 Å), Ba1–P1 (3.34 Å), Ba2–P1 (3.38 Å) and Ba2–P1 (3.29 Å) don't count, since on relaxing one of the two atoms goes back to its own site. But the exchange of Ba1–P2 (3.46 Å) then leaves another defect, with an atom of P 2.0 Å from the nearest P site. That takes only about 1.7 eV, on the relaxation's k-points and with no further check, so the crystal may disorder more easily than its swap suggests.", "The remaining notes are on the crystal's structure and ground state.", "At its size, the gap in r²SCAN+rVV10 is typically 20 to 40% too narrow, by our tests, and can be under half the real one."]}, "run_times": {"this_property": ["The learned potential PET-OMat, relaxations of a supercell with an antisite pair, 2 runs (70 atoms): 83 s (2 defect positions) and 91 s (11 defect positions) on 16 vCPUs (AMD EPYC).", "r²SCAN+rVV10 relaxation in a fixed cell, 14 runs (70 atoms, 9 k-points): from 65 s (6 steps) to 3.6 min (24 steps) on 16 vCPUs (AMD EPYC), summing to 32 min.", "r²SCAN+rVV10 single point, 27 runs: from 12 s (14 atoms, 160 k-points) to 1.9 min (70 atoms, 32 k-points) on 16 vCPUs (AMD EPYC), summing to 32 min.", "r²SCAN+rVV10 single point (14 atoms, 45 k-points): 13 s on 4 vCPUs (AMD EPYC).", "Together these used 18 vCPU-hours.", "Its runs, timed or not, include those on the perfect crystal."]}}